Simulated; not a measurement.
{"formula": "NaGa2PaCl8", "space_group": "P2/m", "property": "Bader charges", "method": {"name": "r²SCAN+rVV10, with Bader's analysis of the density", "program": "our DFT code", "known_error": "In our tests on over 100 crystals, our DFT code's and VASP's mean charges of an element differed by 0.01 e in the median, and by about 0.3 e at most, in perchlorates, where our DFT code's match a calculation with all the electrons."}, "notes": ["Sites are numbered by element in the order of the structure's list, and are given only where an element's atoms differ by 0.05 e or more.", "A Bader charge is not an oxidation state: in a salt it's usually smaller, and in an alloy it also counts how the atoms share the space.", "Our own script averages the atoms' charges, and gives any maximum of the density on a bond between two like atoms of a non-metal or metalloid to those atoms.", "The values leave out spin–orbit coupling.", "The remaining notes are on the crystal's structure and ground state.", "Few compounds of Pa have been made, so a missing competing phase is likelier than usual.", "Where empty 5f levels set the gap, that in r²SCAN+rVV10 can be far narrower than a hybrid functional's, and we haven't tested it against measurement.", "With spin–orbit coupling a gap in r²SCAN+rVV10 is usually too narrow, so it needn't be nearer the real one than the gap without."], "structure": {"cell": {"a": 6.458, "b": 8.284, "c": 6.773, "beta": 94.67}, "sites": [["Na", "1a", 0, 0, 0], ["Ga", "2l", 0.5, 0.2242, 0.5], ["Pa", "1b", 0, 0.5, 0], ["Cl", "2m", 0.358, 0, 0.2576], ["Cl", "2n", 0.3492, 0.5, 0.1936], ["Cl", "4o", 0.1207, 0.2751, 0.7719]], "relaxed_in": "r²SCAN+rVV10", "starting_structure": "a calculated one from the Alexandria database"}, "values": {"mean_charges_e": {"Na": 0.9, "Ga": 0.77, "Pa": 2.65, "Cl": -0.64}, "charges_of_unlike_sites_e": {"Cl1": -0.72, "Cl2": -0.57, "Cl3": -0.63}, "mean_basin_volumes_Å3": {"Na": 10.0, "Ga": 24.5, "Pa": 17.7, "Cl": 34.2}}, "ground_state": {"method": "r²SCAN+rVV10", "program": "our DFT code", "energy_above_hull_meV_per_atom": 137, "magnetic_order": "none"}, "notes_on_the_results": {"notes": ["The basins leave out 3% of the cell, where the density is under 0.001 electrons per bohr³."]}, "run_times": {"this_property": ["Our DFT code, r²SCAN+rVV10 single point with Bader charges (12 atoms, 108 k-points): 12 s on 16 vCPUs (AMD EPYC)."]}}